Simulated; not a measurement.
{"formula": "Ba4Bi3MnO12", "space_group": "Im-3m", "property": "relaxed structure and formation energy", "method": {"name": "r²SCAN", "program": "dft", "known_error": "On oxides and halides in our tests, it missed measured formation enthalpies by 0.07 eV per atom and volumes by 1% on average. Its competing phases and elements may have used any of our builds. Put on one zero, their energies agreed within 0.13 meV per atom in nine of ten, but about one magnetic run in fifty ended in another state."}, "notes": ["A learned potential took the relaxation's first steps, and DFT finished it. No distortion of lower symmetry was looked for, except any that an order of spins or orbitals brings, so the crystal may be unstable against one.", "The values with spin–orbit coupling rest on a further run, with no atom moved and the spins started along c. All the others leave it out. In our tests on four compounds of Pb, formation energies lay 0.12 eV per atom below measured enthalpies on average without the coupling, and 0.03 below with it.", "The hull is built from a list of measured and predicted phases of these elements, in the same method. Most of those were relaxed by a learned potential and then loosely by DFT, which in a few left the potential's cell as it was.", "In our tests the cohesive energies of 22 transition metals missed by 0.4 eV per atom on average, and a compound carries its elements' errors in proportion.", "Without spin–orbit coupling, which lowers free atoms of Tl, Pb, Bi and Po, the cohesive energy is too high.", "The states at the Fermi level are averaged over about 0.1 eV.", "A label such as O1 counts that element's sites, in the structure's order.", "Our list of phases has no other structure of this formula, so none was compared.", "Without a U, r²SCAN can turn an insulating oxide or halide with moments into a metal.", "r²SCAN can give a metal moments that are too large, or that the real one lacks, and can choose the wrong order."], "structure": {"cell": {"a": 8.495}, "sites": [["Ba", "8c", 0.25, 0.25, 0.25], ["Bi", "6b", 0, 0.5, 0.5], ["Mn", "2a", 0, 0, 0], ["O", "12d", 0.25, 0, 0.5], ["O", "12e", 0.2363, 0, 0]], "relaxed_in": "r²SCAN", "before_relaxation": {"source": "a calculated one from the Alexandria database", "space_group": "Im-3m", "cell": {"a": 8.646}, "sites": [["Ba", "8c", 0.25, 0.25, 0.25], ["Bi", "6b", 0, 0.5, 0.5], ["Mn", "2a", 0, 0, 0], ["O", "12d", 0.25, 0, 0.5], ["O", "12e", 0.2489, 0, 0]]}}, "values": {"formation_energy_eV_per_atom": -2.081, "energy_above_hull_meV_per_atom": 70, "cohesive_energy_eV_per_atom": 4.7, "band_gap_eV": 0.0, "states_at_fermi_level_per_eV_per_atom": 0.05, "unenhanced_sommerfeld_coefficient_mJ_per_K2_per_mol_of_atoms": 0.11, "density_g_per_cm3": 7.71, "volume_Å3_per_atom": 15.33, "magnetic_order": "antiferromagnetic", "kind_of_order_is_decided_in_this_method": true, "net_moment_μB_per_formula_unit": 0.0, "formation_energy_with_spin_orbit_eV_per_atom": -2.009, "band_gap_with_spin_orbit_eV": 0.0, "states_at_fermi_level_with_spin_orbit_per_eV_per_atom": 0.05, "dimensions_of_bonding": 3, "is_polar": false, "nearest_neighbours_Å": {"Mn–O": 2.01, "Bi–O": 2.12, "Ba–O": 3.0}, "neighbours": {"Ba": "12 O (6 at 3.00 and 6 at 3.01 Å) [BaO₁₂ cuboctahedron]", "Bi": "6 O (4 at 2.12 and 2 at 2.24 Å) [BiO₆ octahedron]", "Mn": "6 O at 2.01 Å [MnO₆ octahedron]", "O1": "2 Bi at 2.12 Å (180° apart) and 4 Ba at 3.00 Å", "O2": "1 Mn at 2.01 Å, 1 Bi at 2.24 Å (Mn–O–Bi 180°) and 4 Ba at 3.01 Å"}, "shortest_distances_of_other_pairs_Å": {"Ba–Bi": 3.68, "Ba–Mn": 3.68}, "lowest_mixture_of_other_formulas": [{"formula": "BaBiO3", "space_group": "C2/m", "share_of_atoms": 0.75, "formation_energy_eV_per_atom": -1.995, "structure_is_from": "the Materials Project"}, {"formula": "BaMnO3", "space_group": "P6_3mc", "share_of_atoms": 0.25, "formation_energy_eV_per_atom": -2.62, "structure_is_from": "the Materials Project"}], "energy_above_that_mixture_meV_per_atom": 70}, "notes_on_the_results": {"notes": ["Through its 12 O, Ba shares faces with 6 Ba, 6 Bi and 2 Mn, and corners with 12 Ba. Through its 6 O, Bi shares faces with 8 Ba, and corners with 4 Bi (Bi–O–Bi 180°) and 2 Mn. Through its 6 O, Mn shares faces with 8 Ba, and corners with 6 Bi.", "The formation energy is relative to bcc Ba, rhombohedral Bi, antiferromagnetic δ-Mn (lower in r²SCAN than its usual form) and O₂ molecules.", "It has no gap, as the valence and conduction bands overlap, by at least 0.36 eV.", "With spin–orbit coupling it has no gap, as the valence and conduction bands overlap by at least 0.29 eV. Without it there is none, as they overlap by at least 0.36 eV. The two overlaps come from different k-points, so a change in them needn't all be the coupling's."]}, "run_times": {"relaxation_and_ground_state": ["The learned potential PET-OMat, first guess at the structure, which DFT may not use (20 atoms): 9 s on 4 vCPUs (AMD EPYC).", "r²SCAN single point, 10 runs (20 atoms): from 10 s (5×5×5 k-mesh, light settings) to 20 s (128 k-points, spin-polarised, light settings) on 4 vCPUs (AMD EPYC), summing to 2.6 min.", "r²SCAN single point, 4 runs (spin-polarised): from 10 s (40 atoms, 54 k-points, light settings) to 21 s (40 atoms, 64 k-points, light settings) on 16 vCPUs (AMD EPYC), summing to 56 s.", "r²SCAN relaxation, 2 runs (spin-polarised): 18 s (20 atoms, 5×5×5 k-mesh, 7 steps) and 18 s (40 atoms, 54 k-points, 4 steps) on 16 vCPUs (AMD EPYC).", "r²SCAN single point with band energies, 3 runs (40 atoms, 128 k-points, spin-polarised): from 21 s (bands at 6 k-points) to 55 s (bands at 68 k-points) on 16 vCPUs (AMD EPYC), summing to 1.9 min.", "r²SCAN single point with density of states (40 atoms, 32 k-points, 256-point k-mesh for the density of states, spin-polarised): 21 s on 16 vCPUs (AMD EPYC).", "r²SCAN+SOC single point with density of states (40 atoms, 32 k-points, 256-point k-mesh for the density of states): 3.4 min on 16 vCPUs (AMD EPYC).", "r²SCAN+SOC single point with band energies (40 atoms, 32 k-points, bands at 9 k-points): 81 s on 16 vCPUs (AMD EPYC).", "Together these used 2.5 vCPU-hours."]}}